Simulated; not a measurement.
{"material": "amorphous Tb₀.₆Sc₀.₄O₁.₅ on 4H-SiC", "family": "amorphous insulators on GaN and silicon carbide", "design": {"channel": "4H-SiC", "host": "Tb", "guest": "Sc", "share": 0.4, "nitrogen": 0}, "what": "one periodic stack of amorphous Tb₀.₆Sc₀.₄O₁.₅ and 4H-SiC(0001), with two interfaces", "formula": "Sc15Tb23C120H24O69Si120", "method": "Quenched from the melt with the learned potential PET-MAD, and partly relaxed in r²SCAN (our DFT code) with the channel's inner planes held. The barriers use this stack's line-up, HSE06 edges for the channel, and dielectric-dependent PBE0 edges for the vibrating glass. The channel is two mirrored halves, whose backs are capped with hydrogen and face each other across a gap.", "check_against_measurements": {"summary": "Barriers for holes were compared with 18 photoemission values from three groups, mostly of simple oxides on GaN. A change of insulator within one group's values was 0.63 eV off, against 1.03 eV for predicting no change, but among the metal oxides alone it was hardly better than predicting no change. Barriers for electrons failed the same check (1.6 eV off, no better than no change), and oxynitrides, the interface's own dipole and the other properties are unchecked.", "properties": {"barrier for holes": {"bar": "missed, with an error in a change of 0.63 eV, where 0.5 was allowed and predicting no change gives 1.03", "least_change_taken_as_resolved": "0.65 eV"}}, "failed": {"barrier for electrons": "an error in a change of 1.63 eV, against a bar of 0.50 and 1.60 for predicting no change"}}, "known_limit": "Against 12 measured cases on GaN and SiC, ten of this method's conduction edges were within about 0.8 eV, as often high as low. MgO's was about 3 eV too low, and that of an oxide of Al and Ti 1.5 eV too high. So a change in the barrier for electrons between insulators was no better than predicting none. Where our DFT code holds a lanthanide's 4f shell in the core, it uses pslibrary's PAW files with an added f projector. That projector was set by agreement with VASP, so a repeat in VASP isn't wholly independent.", "caveats": ["The learned potential treated Tb as Y. DFT has Tb with its 4f shell in the core, so the edges leave out any 4f levels.", "By our own rule, a cell is partly crystallised if its cations' strongest Bragg peak is over half a perfect crystal's. Glassy ones have 0.15 to 0.4 of it, and some lie between.", "The hybrid's gaps of these glasses can miss those of real films by about 2 eV either way. Silica's is 9.9 eV against a measured 8.9 (Afanas'ev and Stesmans, 2000), and MgO's barriers on GaN are 2.3 eV for holes and 0.1 for electrons, against a measured 1.2 and 2.8 (Supardan and colleagues, 2019)."], "quench_ps": 13.8, "partly_crystallised": false, "strongest_bragg_peak_of_the_cations": 0.389, "barriers_ev": {"electrons": 0.199, "holes": 2.342}, "r2scan_gap_at_one_k_point_ev": 1.859, "largest_force_left_ev_angstrom": 0.222, "structure_from_learned_potential": {"lattice_angstrom": [[9.228, 5.328, 0.0], [-9.228, 5.328, 0.0], [0.0, 0.0, 46.826]], "sites_fractional": [["Si", 0.0011, 0.5, 0.5863], ["Si", 0.167, 0.8319, 0.5861], ["Si", 0.005, 0.0045, 0.5859], ["Si", 0.1752, 0.3369, 0.5867], ["Si", 0.3325, 0.6656, 0.5848], ["Si", 0.3394, 0.173, 0.5844], ["Si", 0.5086, 0.504, 0.584], ["Si", 0.6681, 0.834, 0.584], ["Si", 0.4993, 0.9997, 0.585], ["Si", 0.6674, 0.3313, 0.5852], ["Si", 0.8364, 0.6718, 0.5845], ["Si", 0.8345, 0.1664, 0.5848], ["C", 0.1658, 0.6657, 0.5719], ["C", 0.3332, 0.0003, 0.5722], ["C", 0.17, 0.1697, 0.5721], ["C", 0.3378, 0.5019, 0.5719], ["C", 0.5001, 0.8334, 0.5719], ["C", 0.5053, 0.3358, 0.5707], ["C", 0.6717, 0.671, 0.5705], ["C", 0.8361, 0.0012, 0.5718], ["C", 0.6675, 0.1655, 0.5715], ["C", 0.8349, 0.5014, 0.5728], ["C", 0.0037, 0.8367, 0.5721], ["C", 0.004, 0.3346, 0.5731], ["Si", 0.1661, 0.6663, 0.5316], ["Si", 0.333, 0.9998, 0.5317], ["Si", 0.1669, 0.1672, 0.5317], ["Si", 0.3336, 0.5, 0.5316], ["Si", 0.4998, 0.8333, 0.5314], ["Si", 0.501, 0.3336, 0.5311], ["Si", 0.6676, 0.6674, 0.5309], ["Si", 0.834, 0.0002, 0.5315], ["Si", 0.6665, 0.1664, 0.5314], ["Si", 0.8336, 0.5002, 0.5318], ["Si", 0.0008, 0.8342, 0.5317], ["Si", 0.001, 0.3338, 0.5321], ["C", 0.1667, 0.5, 0.5181], ["C", 0.3333, 0.8333, 0.5181], ["C", 0.1667, 1.0, 0.5181], ["C", 0.3333, 0.3333, 0.5181], ["C", 0.5, 0.6667, 0.5181], ["C", 0.5, 0.1667, 0.5181], ["C", 0.6667, 0.5, 0.5181], ["C", 0.8333, 0.8333, 0.5181], ["C", 0.6667, 1.0, 0.5181], ["C", 0.8333, 0.3333, 0.5181], ["C", 0.0, 0.6667, 0.5181], ["C", 0.0, 0.1667, 0.5181], ["Si", 0.1667, 0.5, 0.4777], ["Si", 0.3333, 0.8333, 0.4777], ["Si", 0.1667, 1.0, 0.4777], ["Si", 0.3333, 0.3333, 0.4777], ["Si", 0.5, 0.6667, 0.4777], ["Si", 0.5, 0.1667, 0.4777], ["Si", 0.6667, 0.5, 0.4777], ["Si", 0.8333, 0.8333, 0.4777], ["Si", 0.6667, 1.0, 0.4777], ["Si", 0.8333, 0.3333, 0.4777], ["Si", 0.0, 0.6667, 0.4777], ["Si", 0.0, 0.1667, 0.4777], ["C", 0.1667, 0.6667, 0.4642], ["C", 0.3333, 0.0, 0.4642], ["C", 0.1667, 0.1667, 0.4642], ["C", 0.3333, 0.5, 0.4642], ["C", 0.5, 0.8333, 0.4642], ["C", 0.5, 0.3333, 0.4642], ["C", 0.6667, 0.6667, 0.4642], ["C", 0.8333, 0.0, 0.4642], ["C", 0.6667, 0.1667, 0.4642], ["C", 0.8333, 0.5, 0.4642], ["C", 0.0, 0.8333, 0.4642], ["C", 0.0, 0.3333, 0.4642], ["Si", 0.1667, 0.6667, 0.4239], ["Si", 0.3333, 0.0, 0.4239], ["Si", 0.1667, 0.1667, 0.4239], ["Si", 0.3333, 0.5, 0.4239], ["Si", 0.5, 0.8333, 0.4239], ["Si", 0.5, 0.3333, 0.4239], ["Si", 0.6667, 0.6667, 0.4239], ["Si", 0.8333, 0.0, 0.4239], ["Si", 0.6667, 0.1667, 0.4239], ["Si", 0.8333, 0.5, 0.4239], ["Si", 0.0, 0.8333, 0.4239], ["Si", 0.0, 0.3333, 0.4239], ["C", 1.0, 0.5, 0.4106], ["C", 0.1667, 0.8333, 0.4106], ["C", 0.0, 0.0, 0.4106], ["C", 0.1667, 0.3333, 0.4106], ["C", 0.3333, 0.6667, 0.4106], ["C", 0.3333, 0.1667, 0.4106], ["C", 0.5, 0.5, 0.4106], ["C", 0.6667, 0.8333, 0.4106], ["C", 0.5, 1.0, 0.4106], ["C", 0.6667, 0.3333, 0.4106], ["C", 0.8333, 0.6667, 0.4106], ["C", 0.8333, 0.1667, 0.4106], ["Si", 1.0, 0.5, 0.3702], ["Si", 0.1667, 0.8333, 0.3702], ["Si", 0.0, 0.0, 0.3702], ["Si", 0.1667, 0.3333, 0.3702], ["Si", 0.3333, 0.6667, 0.3702], ["Si", 0.3333, 0.1667, 0.3702], ["Si", 0.5, 0.5, 0.3702], ["Si", 0.6667, 0.8333, 0.3702], ["Si", 0.5, 1.0, 0.3702], ["Si", 0.6667, 0.3333, 0.3702], ["Si", 0.8333, 0.6667, 0.3702], ["Si", 0.8333, 0.1667, 0.3702], ["C", 0.1667, 0.6667, 0.3567], ["C", 0.3333, 0.0, 0.3567], ["C", 0.1667, 0.1667, 0.3567], ["C", 0.3333, 0.5, 0.3567], ["C", 0.5, 0.8333, 0.3567], ["C", 0.5, 0.3333, 0.3567], ["C", 0.6667, 0.6667, 0.3567], ["C", 0.8333, 0.0, 0.3567], ["C", 0.6667, 0.1667, 0.3567], ["C", 0.8333, 0.5, 0.3567], ["C", 0.0, 0.8333, 0.3567], ["C", 0.0, 0.3333, 0.3567], ["H", 0.1667, 0.6667, 0.3338], ["H", 0.3333, 0.0, 0.3338], ["H", 0.1667, 0.1667, 0.3338], ["H", 0.3333, 0.5, 0.3338], ["H", 0.5, 0.8333, 0.3338], ["H", 0.5, 0.3333, 0.3338], ["H", 0.6667, 0.6667, 0.3338], ["H", 0.8333, 0.0, 0.3338], ["H", 0.6667, 0.1667, 0.3338], ["H", 0.8333, 0.5, 0.3338], ["H", 0.0, 0.8333, 0.3338], ["H", 0.0, 0.3333, 0.3338], ["Si", 0.0005, 0.5028, 0.9985], ["Si", 0.1643, 0.8364, 0.9995], ["Si", 0.9971, 0.9995, 0.9989], ["Si", 0.1642, 0.334, 0.9982], ["Si", 0.3303, 0.6677, 0.0018], ["Si", 0.3336, 0.1699, 0.0004], ["Si", 0.4965, 0.4975, 0.0015], ["Si", 0.6615, 0.8327, 0.0005], ["Si", 0.4944, 0.9983, 0.999], ["Si", 0.6663, 0.3306, 0.9997], ["Si", 0.8307, 0.6683, 0.9979], ["Si", 0.8288, 0.1643, 0.9996], ["C", 0.1638, 0.6688, 0.0133], ["C", 0.3308, 0.0013, 0.0132], ["C", 0.1642, 0.1671, 0.0126], ["C", 0.3301, 0.4992, 0.0137], ["C", 0.4974, 0.8343, 0.014], ["C", 0.5007, 0.3336, 0.0139], ["C", 0.664, 0.6665, 0.0132], ["C", 0.8308, 0.9989, 0.0129], ["C", 0.6633, 0.1637, 0.0133], ["C", 0.8327, 0.5014, 0.0118], ["C", 0.9971, 0.8335, 0.0129], ["C", 0.997, 0.3335, 0.0124], ["Si", 0.1656, 0.667, 0.0537], ["Si", 0.3329, 0.0002, 0.0536], ["Si", 0.1659, 0.1666, 0.0532], ["Si", 0.3324, 0.4994, 0.0539], ["Si", 0.4999, 0.8339, 0.054], ["Si", 0.5003, 0.3332, 0.054], ["Si", 0.6666, 0.6668, 0.0537], ["Si", 0.8331, 0.9999, 0.0535], ["Si", 0.6661, 0.1661, 0.0535], ["Si", 0.8335, 0.5005, 0.0529], ["Si", 0.9995, 0.8333, 0.0533], ["Si", 0.9994, 0.3335, 0.0531], ["C", 0.1667, 0.5, 0.0671], ["C", 0.3333, 0.8333, 0.0671], ["C", 0.1667, 1.0, 0.0671], ["C", 0.3333, 0.3333, 0.0671], ["C", 0.5, 0.6667, 0.0671], ["C", 0.5, 0.1667, 0.0671], ["C", 0.6667, 0.5, 0.0671], ["C", 0.8333, 0.8333, 0.0671], ["C", 0.6667, 1.0, 0.0671], ["C", 0.8333, 0.3333, 0.0671], ["C", 0.0, 0.6667, 0.0671], ["C", 0.0, 0.1667, 0.0671], ["Si", 0.1667, 0.5, 0.1075], ["Si", 0.3333, 0.8333, 0.1075], ["Si", 0.1667, 1.0, 0.1075], ["Si", 0.3333, 0.3333, 0.1075], ["Si", 0.5, 0.6667, 0.1075], ["Si", 0.5, 0.1667, 0.1075], ["Si", 0.6667, 0.5, 0.1075], ["Si", 0.8333, 0.8333, 0.1075], ["Si", 0.6667, 1.0, 0.1075], ["Si", 0.8333, 0.3333, 0.1075], ["Si", 0.0, 0.6667, 0.1075], ["Si", 0.0, 0.1667, 0.1075], ["C", 0.1667, 0.6667, 0.121], ["C", 0.3333, 0.0, 0.121], ["C", 0.1667, 0.1667, 0.121], ["C", 0.3333, 0.5, 0.121], ["C", 0.5, 0.8333, 0.121], ["C", 0.5, 0.3333, 0.121], ["C", 0.6667, 0.6667, 0.121], ["C", 0.8333, 0.0, 0.121], ["C", 0.6667, 0.1667, 0.121], ["C", 0.8333, 0.5, 0.121], ["C", 0.0, 0.8333, 0.121], ["C", 0.0, 0.3333, 0.121], ["Si", 0.1667, 0.6667, 0.1613], ["Si", 0.3333, 0.0, 0.1613], ["Si", 0.1667, 0.1667, 0.1613], ["Si", 0.3333, 0.5, 0.1613], ["Si", 0.5, 0.8333, 0.1613], ["Si", 0.5, 0.3333, 0.1613], ["Si", 0.6667, 0.6667, 0.1613], ["Si", 0.8333, 0.0, 0.1613], ["Si", 0.6667, 0.1667, 0.1613], ["Si", 0.8333, 0.5, 0.1613], ["Si", 0.0, 0.8333, 0.1613], ["Si", 0.0, 0.3333, 0.1613], ["C", 1.0, 0.5, 0.1746], ["C", 0.1667, 0.8333, 0.1746], ["C", 0.0, 0.0, 0.1746], ["C", 0.1667, 0.3333, 0.1746], ["C", 0.3333, 0.6667, 0.1746], ["C", 0.3333, 0.1667, 0.1746], ["C", 0.5, 0.5, 0.1746], ["C", 0.6667, 0.8333, 0.1746], ["C", 0.5, 1.0, 0.1746], ["C", 0.6667, 0.3333, 0.1746], ["C", 0.8333, 0.6667, 0.1746], ["C", 0.8333, 0.1667, 0.1746], ["Si", 1.0, 0.5, 0.2151], ["Si", 0.1667, 0.8333, 0.2151], ["Si", 0.0, 0.0, 0.2151], ["Si", 0.1667, 0.3333, 0.2151], ["Si", 0.3333, 0.6667, 0.2151], ["Si", 0.3333, 0.1667, 0.2151], ["Si", 0.5, 0.5, 0.2151], ["Si", 0.6667, 0.8333, 0.2151], ["Si", 0.5, 1.0, 0.2151], ["Si", 0.6667, 0.3333, 0.2151], ["Si", 0.8333, 0.6667, 0.2151], ["Si", 0.8333, 0.1667, 0.2151], ["C", 0.1667, 0.6667, 0.2286], ["C", 0.3333, 0.0, 0.2286], ["C", 0.1667, 0.1667, 0.2286], ["C", 0.3333, 0.5, 0.2286], ["C", 0.5, 0.8333, 0.2286], ["C", 0.5, 0.3333, 0.2286], ["C", 0.6667, 0.6667, 0.2286], ["C", 0.8333, 0.0, 0.2286], ["C", 0.6667, 0.1667, 0.2286], ["C", 0.8333, 0.5, 0.2286], ["C", 0.0, 0.8333, 0.2286], ["C", 0.0, 0.3333, 0.2286], ["H", 0.1667, 0.6667, 0.2514], ["H", 0.3333, 0.0, 0.2514], ["H", 0.1667, 0.1667, 0.2514], ["H", 0.3333, 0.5, 0.2514], ["H", 0.5, 0.8333, 0.2514], ["H", 0.5, 0.3333, 0.2514], ["H", 0.6667, 0.6667, 0.2514], ["H", 0.8333, 0.0, 0.2514], ["H", 0.6667, 0.1667, 0.2514], ["H", 0.8333, 0.5, 0.2514], ["H", 0.0, 0.8333, 0.2514], ["H", 0.0, 0.3333, 0.2514], ["O", 0.9655, 0.9072, 0.8001], ["Tb", 0.9165, 0.0604, 0.8779], ["Sc", 0.02, 0.7955, 0.8812], ["O", 0.6608, 0.3183, 0.965], ["Tb", 0.8415, 0.3935, 0.8739], ["O", 0.6667, 0.8285, 0.6194], ["O", 0.618, 0.2849, 0.854], ["O", 0.8572, 0.2134, 0.853], ["O", 0.6481, 0.113, 0.7259], ["Tb", 0.2267, 0.4669, 0.8831], ["O", 0.1762, 0.651, 0.7245], ["O", 0.6351, 0.0999, 0.7894], ["O", 0.6731, 0.3212, 0.6202], ["O", 0.4309, 0.5327, 0.8601], ["Tb", 0.4391, 0.0422, 0.7633], ["Tb", 0.1894, 0.6884, 0.935], ["O", 0.3813, 0.1744, 0.908], ["Tb", 0.4041, 0.3934, 0.6523], ["O", 0.7487, 0.9588, 0.9099], ["O", 0.8179, 0.3202, 0.6725], ["O", 0.0006, 0.0041, 0.621], ["Sc", 0.316, 0.1694, 0.7143], ["O", 0.7546, 0.8615, 0.8514], ["Sc", 0.9972, 0.4792, 0.7077], ["Tb", 0.3621, 0.5911, 0.7134], ["O", 0.8303, 0.1641, 0.62], ["O", 0.6501, 0.8267, 0.9649], ["O", 0.8079, 0.4601, 0.7238], ["O", 0.7938, 0.7805, 0.6823], ["Sc", 0.0045, 0.9299, 0.7583], ["O", 0.8861, 0.0425, 0.7468], ["Tb", 0.5024, 0.3967, 0.8375], ["O", 0.8389, 0.6841, 0.62], ["O", 0.5257, 0.9575, 0.8766], ["O", 0.0112, 0.6561, 0.6784], ["Tb", 0.9868, 0.3249, 0.9367], ["Sc", 0.4797, 0.9518, 0.6983], ["O", 0.3243, 0.9738, 0.7182], ["O", 0.0607, 0.5172, 0.8993], ["O", 0.8755, 0.6249, 0.8575], ["O", 0.445, 0.6047, 0.671], ["Sc", 0.7465, 0.6136, 0.7125], ["Sc", 0.8119, 0.8283, 0.9382], ["O", 0.2792, 0.1821, 0.6741], ["Sc", 0.0665, 0.2092, 0.7213], ["O", 0.6311, 0.6626, 0.9162], ["Sc", 0.8374, 0.8471, 0.642], ["Tb", 0.6456, 0.0655, 0.9317], ["O", 0.332, 0.6714, 0.9668], ["O", 0.0164, 0.5124, 0.9632], ["O", 0.5182, 0.8177, 0.7206], ["Tb", 0.6286, 0.096, 0.8363], ["Tb", 0.8062, 0.5042, 0.6493], ["O", 0.3247, 0.6665, 0.6198], ["Tb", 0.5719, 0.7663, 0.8814], ["Sc", 0.4828, 0.6481, 0.945], ["O", 0.4872, 0.4889, 0.966], ["Tb", 0.3613, 0.0234, 0.8752], ["O", 0.1384, 0.4755, 0.677], ["Sc", 0.122, 0.7941, 0.7154], ["Sc", 0.4929, 0.7769, 0.6473], ["O", 0.3915, 0.0311, 0.8273], ["Tb", 0.1792, 0.0205, 0.936], ["Tb", 0.8075, 0.7312, 0.8245], ["O", 0.6265, 0.5401, 0.8036], ["O", 0.9998, 0.5009, 0.6221], ["O", 0.3617, 0.6496, 0.9108], ["O", 0.9919, 0.9925, 0.9637], ["O", 0.1671, 0.8438, 0.9642], ["O", 0.4961, 0.9992, 0.6203], ["O", 0.2012, 0.8534, 0.9042], ["O", 0.8251, 0.6809, 0.9634], ["O", 0.7715, 0.2751, 0.9125], ["Tb", 0.4778, 0.4196, 0.7656], ["O", 0.1668, 0.8242, 0.6213], ["O", 0.5301, 0.5113, 0.6179], ["Tb", 0.0073, 0.2795, 0.6516], ["O", 0.9707, 0.9062, 0.9076], ["O", 0.5143, 0.1348, 0.6744], ["O", 0.0878, 0.2567, 0.8998], ["O", 0.9466, 0.1289, 0.6866], ["Tb", 0.7525, 0.9319, 0.7066], ["Tb", 0.5225, 0.3432, 0.9381], ["O", 0.1594, 0.3369, 0.9637], ["O", 0.4863, 0.9907, 0.9644], ["O", 0.641, 0.9635, 0.6689], ["O", 0.1897, 0.3414, 0.6217], ["O", 0.1253, 0.9685, 0.8574], ["O", 0.3532, 0.1896, 0.6188], ["O", 0.3358, 0.8205, 0.668], ["O", 0.2917, 0.3515, 0.7287], ["O", 0.9347, 0.7565, 0.7347], ["O", 0.822, 0.1575, 0.9643], ["Sc", 0.6641, 0.1455, 0.6459], ["O", 0.9995, 0.3413, 0.7365], ["Tb", 0.8073, 0.1868, 0.7589], ["Tb", 0.3091, 0.0216, 0.6481], ["Tb", 0.2045, 0.0434, 0.8136], ["O", 0.2138, 0.9701, 0.771], ["O", 0.1149, 0.0486, 0.7242], ["O", 0.5803, 0.5936, 0.7342], ["O", 0.4969, 0.252, 0.7421], ["Sc", 0.6538, 0.2904, 0.7043], ["Sc", 0.1627, 0.6512, 0.6498], ["O", 0.3478, 0.2791, 0.804], ["O", 0.628, 0.447, 0.6803], ["O", 0.3414, 0.1813, 0.9653]]}, "structure_after_r2scan": {"lattice_angstrom": [[9.228, 5.328, 0.0], [-9.228, 5.328, 0.0], [0.0, 0.0, 46.826]], "sites_fractional": [["Si", 0.9975, 0.498, 0.5861], ["Si", 0.1647, 0.8311, 0.5866], ["Si", 0.0031, 0.0033, 0.5853], ["Si", 0.168, 0.3332, 0.5841], ["Si", 0.3311, 0.6637, 0.5848], ["Si", 0.3345, 0.1712, 0.585], ["Si", 0.5048, 0.5017, 0.5849], ["Si", 0.668, 0.8325, 0.5846], ["Si", 0.495, 0.998, 0.5857], ["Si", 0.6637, 0.3292, 0.586], ["Si", 0.8343, 0.6721, 0.5859], ["Si", 0.827, 0.162, 0.584], ["C", 0.1645, 0.6648, 0.5724], ["C", 0.3304, 0.9995, 0.5727], ["C", 0.1674, 0.1675, 0.5712], ["C", 0.335, 0.5003, 0.5716], ["C", 0.4992, 0.8327, 0.5727], ["C", 0.5017, 0.3338, 0.5716], ["C", 0.6687, 0.6684, 0.5713], ["C", 0.8338, 0.9993, 0.5716], ["C", 0.6622, 0.1638, 0.5716], ["C", 0.8315, 0.5005, 0.5735], ["C", 0.0015, 0.8349, 0.5724], ["C", 0.9975, 0.3317, 0.5724], ["Si", 0.1659, 0.6662, 0.5318], ["Si", 0.3325, 0.9998, 0.5319], ["Si", 0.1668, 0.1664, 0.5313], ["Si", 0.3338, 0.5, 0.5314], ["Si", 0.4999, 0.8333, 0.5317], ["Si", 0.5005, 0.3333, 0.5315], ["Si", 0.6672, 0.6669, 0.5313], ["Si", 0.8335, 0.9996, 0.5314], ["Si", 0.6652, 0.166, 0.5314], ["Si", 0.8327, 0.5002, 0.5321], ["Si", 0.0004, 0.8336, 0.5318], ["Si", 0.9995, 0.3332, 0.5317], ["C", 0.1667, 0.5, 0.5181], ["C", 0.3333, 0.8333, 0.5181], ["C", 0.1667, 1.0, 0.5181], ["C", 0.3333, 0.3333, 0.5181], ["C", 0.5, 0.6667, 0.5181], ["C", 0.5, 0.1667, 0.5181], ["C", 0.6667, 0.5, 0.5181], ["C", 0.8333, 0.8333, 0.5181], ["C", 0.6667, 1.0, 0.5181], ["C", 0.8333, 0.3333, 0.5181], ["C", 0.0, 0.6667, 0.5181], ["C", 0.0, 0.1667, 0.5181], ["Si", 0.1667, 0.5, 0.4777], ["Si", 0.3333, 0.8333, 0.4777], ["Si", 0.1667, 1.0, 0.4777], ["Si", 0.3333, 0.3333, 0.4777], ["Si", 0.5, 0.6667, 0.4777], ["Si", 0.5, 0.1667, 0.4777], ["Si", 0.6667, 0.5, 0.4777], ["Si", 0.8333, 0.8333, 0.4777], ["Si", 0.6667, 1.0, 0.4777], ["Si", 0.8333, 0.3333, 0.4777], ["Si", 0.0, 0.6667, 0.4777], ["Si", 0.0, 0.1667, 0.4777], ["C", 0.1667, 0.6667, 0.4642], ["C", 0.3333, 0.0, 0.4642], ["C", 0.1667, 0.1667, 0.4642], ["C", 0.3333, 0.5, 0.4642], ["C", 0.5, 0.8333, 0.4642], ["C", 0.5, 0.3333, 0.4642], ["C", 0.6667, 0.6667, 0.4642], ["C", 0.8333, 0.0, 0.4642], ["C", 0.6667, 0.1667, 0.4642], ["C", 0.8333, 0.5, 0.4642], ["C", 0.0, 0.8333, 0.4642], ["C", 0.0, 0.3333, 0.4642], ["Si", 0.1667, 0.6667, 0.4239], ["Si", 0.3333, 0.0, 0.4239], ["Si", 0.1667, 0.1667, 0.4239], ["Si", 0.3333, 0.5, 0.4239], ["Si", 0.5, 0.8333, 0.4239], ["Si", 0.5, 0.3333, 0.4239], ["Si", 0.6667, 0.6667, 0.4239], ["Si", 0.8333, 0.0, 0.4239], ["Si", 0.6667, 0.1667, 0.4239], ["Si", 0.8333, 0.5, 0.4239], ["Si", 0.0, 0.8333, 0.4239], ["Si", 0.0, 0.3333, 0.4239], ["C", 1.0, 0.5, 0.4106], ["C", 0.1667, 0.8333, 0.4106], ["C", 0.0, 0.0, 0.4106], ["C", 0.1667, 0.3333, 0.4106], ["C", 0.3333, 0.6667, 0.4106], ["C", 0.3333, 0.1667, 0.4106], ["C", 0.5, 0.5, 0.4106], ["C", 0.6667, 0.8333, 0.4106], ["C", 0.5, 1.0, 0.4106], ["C", 0.6667, 0.3333, 0.4106], ["C", 0.8333, 0.6667, 0.4106], ["C", 0.8333, 0.1667, 0.4106], ["Si", 1.0, 0.5, 0.3702], ["Si", 0.1667, 0.8333, 0.3702], ["Si", 0.0, 0.0, 0.3702], ["Si", 0.1667, 0.3333, 0.3702], ["Si", 0.3333, 0.6667, 0.3702], ["Si", 0.3333, 0.1667, 0.3702], ["Si", 0.5, 0.5, 0.3702], ["Si", 0.6667, 0.8333, 0.3702], ["Si", 0.5, 1.0, 0.3702], ["Si", 0.6667, 0.3333, 0.3702], ["Si", 0.8333, 0.6667, 0.3702], ["Si", 0.8333, 0.1667, 0.3702], ["C", 0.1667, 0.6667, 0.3567], ["C", 0.3333, 0.0, 0.3567], ["C", 0.1667, 0.1667, 0.3567], ["C", 0.3333, 0.5, 0.3567], ["C", 0.5, 0.8333, 0.3567], ["C", 0.5, 0.3333, 0.3567], ["C", 0.6667, 0.6667, 0.3567], ["C", 0.8333, 0.0, 0.3567], ["C", 0.6667, 0.1667, 0.3567], ["C", 0.8333, 0.5, 0.3567], ["C", 0.0, 0.8333, 0.3567], ["C", 0.0, 0.3333, 0.3567], ["H", 0.1667, 0.6667, 0.3338], ["H", 0.3333, 0.0, 0.3338], ["H", 0.1667, 0.1667, 0.3338], ["H", 0.3333, 0.5, 0.3338], ["H", 0.5, 0.8333, 0.3338], ["H", 0.5, 0.3333, 0.3338], ["H", 0.6667, 0.6667, 0.3338], ["H", 0.8333, 0.0, 0.3338], ["H", 0.6667, 0.1667, 0.3338], ["H", 0.8333, 0.5, 0.3338], ["H", 0.0, 0.8333, 0.3338], ["H", 0.0, 0.3333, 0.3338], ["Si", 0.0029, 0.5038, 0.9988], ["Si", 0.1664, 0.837, 0.9997], ["Si", 0.0001, 0.9999, 0.9989], ["Si", 0.1666, 0.3343, 0.9988], ["Si", 0.3333, 0.6676, 0.0019], ["Si", 0.3362, 0.1713, 0.0005], ["Si", 0.4985, 0.4987, 0.0017], ["Si", 0.6646, 0.834, 0.0006], ["Si", 0.4953, 0.9977, 0.9996], ["Si", 0.6683, 0.3302, 0.0002], ["Si", 0.8322, 0.6684, 0.9982], ["Si", 0.8322, 0.1657, 0.0005], ["C", 0.1667, 0.6696, 0.0132], ["C", 0.3324, 0.0021, 0.0133], ["C", 0.1663, 0.1673, 0.0126], ["C", 0.332, 0.4994, 0.0139], ["C", 0.4997, 0.8344, 0.014], ["C", 0.5029, 0.3347, 0.0139], ["C", 0.666, 0.6674, 0.0133], ["C", 0.8337, 0.9997, 0.0129], ["C", 0.6651, 0.1634, 0.0136], ["C", 0.8345, 0.5017, 0.0119], ["C", 0.9989, 0.8335, 0.0129], ["C", 0.9994, 0.3347, 0.0127], ["Si", 0.1662, 0.6672, 0.0537], ["Si", 0.333, 0.0003, 0.0536], ["Si", 0.1662, 0.1664, 0.0533], ["Si", 0.3327, 0.4994, 0.0539], ["Si", 0.5002, 0.8338, 0.054], ["Si", 0.5006, 0.3334, 0.054], ["Si", 0.6668, 0.6669, 0.0537], ["Si", 0.8335, 0.9997, 0.0536], ["Si", 0.6662, 0.1658, 0.0537], ["Si", 0.8338, 0.5006, 0.053], ["Si", 0.9997, 0.8333, 0.0533], ["Si", 0.9998, 0.3337, 0.0533], ["C", 0.1667, 0.5, 0.0671], ["C", 0.3333, 0.8333, 0.0671], ["C", 0.1667, 1.0, 0.0671], ["C", 0.3333, 0.3333, 0.0671], ["C", 0.5, 0.6667, 0.0671], ["C", 0.5, 0.1667, 0.0671], ["C", 0.6667, 0.5, 0.0671], ["C", 0.8333, 0.8333, 0.0671], ["C", 0.6667, 1.0, 0.0671], ["C", 0.8333, 0.3333, 0.0671], ["C", 0.0, 0.6667, 0.0671], ["C", 0.0, 0.1667, 0.0671], ["Si", 0.1667, 0.5, 0.1075], ["Si", 0.3333, 0.8333, 0.1075], ["Si", 0.1667, 1.0, 0.1075], ["Si", 0.3333, 0.3333, 0.1075], ["Si", 0.5, 0.6667, 0.1075], ["Si", 0.5, 0.1667, 0.1075], ["Si", 0.6667, 0.5, 0.1075], ["Si", 0.8333, 0.8333, 0.1075], ["Si", 0.6667, 1.0, 0.1075], ["Si", 0.8333, 0.3333, 0.1075], ["Si", 0.0, 0.6667, 0.1075], ["Si", 0.0, 0.1667, 0.1075], ["C", 0.1667, 0.6667, 0.121], ["C", 0.3333, 0.0, 0.121], ["C", 0.1667, 0.1667, 0.121], ["C", 0.3333, 0.5, 0.121], ["C", 0.5, 0.8333, 0.121], ["C", 0.5, 0.3333, 0.121], ["C", 0.6667, 0.6667, 0.121], ["C", 0.8333, 0.0, 0.121], ["C", 0.6667, 0.1667, 0.121], ["C", 0.8333, 0.5, 0.121], ["C", 0.0, 0.8333, 0.121], ["C", 0.0, 0.3333, 0.121], ["Si", 0.1667, 0.6667, 0.1613], ["Si", 0.3333, 0.0, 0.1613], ["Si", 0.1667, 0.1667, 0.1613], ["Si", 0.3333, 0.5, 0.1613], ["Si", 0.5, 0.8333, 0.1613], ["Si", 0.5, 0.3333, 0.1613], ["Si", 0.6667, 0.6667, 0.1613], ["Si", 0.8333, 0.0, 0.1613], ["Si", 0.6667, 0.1667, 0.1613], ["Si", 0.8333, 0.5, 0.1613], ["Si", 0.0, 0.8333, 0.1613], ["Si", 0.0, 0.3333, 0.1613], ["C", 1.0, 0.5, 0.1746], ["C", 0.1667, 0.8333, 0.1746], ["C", 0.0, 0.0, 0.1746], ["C", 0.1667, 0.3333, 0.1746], ["C", 0.3333, 0.6667, 0.1746], ["C", 0.3333, 0.1667, 0.1746], ["C", 0.5, 0.5, 0.1746], ["C", 0.6667, 0.8333, 0.1746], ["C", 0.5, 1.0, 0.1746], ["C", 0.6667, 0.3333, 0.1746], ["C", 0.8333, 0.6667, 0.1746], ["C", 0.8333, 0.1667, 0.1746], ["Si", 1.0, 0.5, 0.2151], ["Si", 0.1667, 0.8333, 0.2151], ["Si", 0.0, 0.0, 0.2151], ["Si", 0.1667, 0.3333, 0.2151], ["Si", 0.3333, 0.6667, 0.2151], ["Si", 0.3333, 0.1667, 0.2151], ["Si", 0.5, 0.5, 0.2151], ["Si", 0.6667, 0.8333, 0.2151], ["Si", 0.5, 1.0, 0.2151], ["Si", 0.6667, 0.3333, 0.2151], ["Si", 0.8333, 0.6667, 0.2151], ["Si", 0.8333, 0.1667, 0.2151], ["C", 0.1667, 0.6667, 0.2286], ["C", 0.3333, 0.0, 0.2286], ["C", 0.1667, 0.1667, 0.2286], ["C", 0.3333, 0.5, 0.2286], ["C", 0.5, 0.8333, 0.2286], ["C", 0.5, 0.3333, 0.2286], ["C", 0.6667, 0.6667, 0.2286], ["C", 0.8333, 0.0, 0.2286], ["C", 0.6667, 0.1667, 0.2286], ["C", 0.8333, 0.5, 0.2286], ["C", 0.0, 0.8333, 0.2286], ["C", 0.0, 0.3333, 0.2286], ["H", 0.1667, 0.6667, 0.2514], ["H", 0.3333, 0.0, 0.2514], ["H", 0.1667, 0.1667, 0.2514], ["H", 0.3333, 0.5, 0.2514], ["H", 0.5, 0.8333, 0.2514], ["H", 0.5, 0.3333, 0.2514], ["H", 0.6667, 0.6667, 0.2514], ["H", 0.8333, 0.0, 0.2514], ["H", 0.6667, 0.1667, 0.2514], ["H", 0.8333, 0.5, 0.2514], ["H", 0.0, 0.8333, 0.2514], ["H", 0.0, 0.3333, 0.2514], ["O", 0.0049, 0.9031, 0.7953], ["Tb", 0.925, 0.0664, 0.8788], ["Sc", 0.0437, 0.8058, 0.8798], ["O", 0.6643, 0.314, 0.9656], ["Tb", 0.8454, 0.3975, 0.8748], ["O", 0.6732, 0.8296, 0.6202], ["O", 0.6138, 0.2715, 0.8544], ["O", 0.8744, 0.227, 0.8546], ["O", 0.6766, 0.086, 0.7244], ["Tb", 0.2321, 0.4742, 0.8817], ["O", 0.1951, 0.625, 0.7225], ["O", 0.6987, 0.1191, 0.7872], ["O", 0.6655, 0.3158, 0.6213], ["O", 0.4428, 0.5457, 0.8601], ["Tb", 0.4806, 0.0443, 0.767], ["Tb", 0.1982, 0.6929, 0.9354], ["O", 0.3987, 0.1749, 0.9082], ["Tb", 0.3514, 0.3929, 0.6492], ["O", 0.7547, 0.9652, 0.9099], ["O", 0.8218, 0.3001, 0.6714], ["O", 0.0039, 0.0092, 0.6204], ["Sc", 0.3455, 0.1499, 0.7184], ["O", 0.7801, 0.8692, 0.8507], ["Sc", 0.0237, 0.4574, 0.7044], ["Tb", 0.3739, 0.5653, 0.7156], ["O", 0.8084, 0.1507, 0.619], ["O", 0.6581, 0.8306, 0.9647], ["O", 0.852, 0.3901, 0.7319], ["O", 0.8004, 0.76, 0.6832], ["Sc", 0.042, 0.928, 0.7528], ["O", 0.9264, 0.0267, 0.7393], ["Tb", 0.5277, 0.4194, 0.8388], ["O", 0.8392, 0.6891, 0.6214], ["O", 0.531, 0.9482, 0.8691], ["O", 0.0113, 0.6264, 0.6788], ["Tb", 0.9965, 0.33, 0.9371], ["Sc", 0.4813, 0.9336, 0.7005], ["O", 0.3484, 0.9455, 0.7277], ["O", 0.0657, 0.5209, 0.8998], ["O", 0.892, 0.6318, 0.8573], ["O", 0.456, 0.6094, 0.6723], ["Sc", 0.7778, 0.6168, 0.7142], ["Sc", 0.8214, 0.8295, 0.9383], ["O", 0.2758, 0.2017, 0.6785], ["Sc", 0.0921, 0.1586, 0.7067], ["O", 0.6404, 0.6651, 0.916], ["Sc", 0.8488, 0.8642, 0.6449], ["Tb", 0.6545, 0.0733, 0.9345], ["O", 0.3388, 0.6702, 0.9668], ["O", 0.0217, 0.5149, 0.9635], ["O", 0.5165, 0.7936, 0.7221], ["Tb", 0.6558, 0.1045, 0.8329], ["Tb", 0.8077, 0.5042, 0.6495], ["O", 0.3275, 0.6617, 0.6202], ["Tb", 0.5839, 0.7703, 0.8797], ["Sc", 0.4918, 0.6527, 0.9444], ["O", 0.4925, 0.4934, 0.9661], ["Tb", 0.3859, 0.0382, 0.8729], ["O", 0.1539, 0.4569, 0.67], ["Sc", 0.15, 0.7784, 0.7111], ["Sc", 0.4997, 0.7724, 0.6467], ["O", 0.4211, 0.0343, 0.8147], ["Tb", 0.192, 0.0242, 0.9357], ["Tb", 0.8391, 0.7438, 0.8223], ["O", 0.6546, 0.5501, 0.8043], ["O", 0.9947, 0.4963, 0.6218], ["O", 0.3694, 0.6532, 0.9103], ["O", 0.9975, 0.9927, 0.9634], ["O", 0.1699, 0.8453, 0.9643], ["O", 0.486, 0.9948, 0.6214], ["O", 0.2222, 0.8647, 0.9036], ["O", 0.8262, 0.6798, 0.9635], ["O", 0.7737, 0.2822, 0.9136], ["Tb", 0.4996, 0.4064, 0.7655], ["O", 0.1663, 0.8236, 0.622], ["O", 0.5182, 0.5082, 0.6192], ["Tb", 0.9877, 0.2532, 0.6485], ["O", 0.9825, 0.9092, 0.9062], ["O", 0.5028, 0.1259, 0.6797], ["O", 0.1037, 0.2644, 0.9003], ["O", 0.9364, 0.0652, 0.6765], ["Tb", 0.7445, 0.9062, 0.7078], ["Tb", 0.5339, 0.3503, 0.9383], ["O", 0.1638, 0.3379, 0.9642], ["O", 0.4848, 0.9872, 0.9649], ["O", 0.6328, 0.9516, 0.6693], ["O", 0.1721, 0.333, 0.6189], ["O", 0.16, 0.9694, 0.8542], ["O", 0.3389, 0.1851, 0.6199], ["O", 0.3108, 0.8197, 0.6719], ["O", 0.3264, 0.3269, 0.7318], ["O", 0.9711, 0.7308, 0.7361], ["O", 0.83, 0.1616, 0.965], ["Sc", 0.6508, 0.139, 0.6466], ["O", 0.0561, 0.3094, 0.7232], ["Tb", 0.8605, 0.2014, 0.7522], ["Tb", 0.2972, 0.022, 0.6505], ["Tb", 0.2329, 0.0662, 0.8095], ["O", 0.2616, 0.0624, 0.7641], ["O", 0.1374, 0.9876, 0.712], ["O", 0.6111, 0.5949, 0.7365], ["O", 0.5409, 0.2477, 0.7432], ["Sc", 0.6817, 0.2764, 0.7072], ["Sc", 0.1631, 0.6434, 0.6481], ["O", 0.3673, 0.3031, 0.8079], ["O", 0.6797, 0.4462, 0.6887], ["O", 0.3484, 0.1861, 0.9654]]}, "definitions": "The barrier for holes is the channel's valence edge less the insulator's, and that for electrons is the insulator's conduction edge less the channel's. By our own rule, the glass's valence edge passes over one filled level for every 20 anions, which in oxides usually puts it 0.2 to 0.7 eV under the highest, and with nitrogen can put it further. Its conduction edge passes over up to as many empty levels that are spread over fewer than ten atoms.", "run_times": ["r²SCAN and HSE06 on the channel's crystal in our DFT code (8 atoms): 8 s on 16 vCPUs (Intel Xeon).", "melt, quench and vibrations of the glass with PET-MAD, 6 runs (100 atoms): 1,841 to 5,750 s each on 4 vCPUs (AMD EPYC).", "r²SCAN relaxation of the glass in our DFT code, 6 runs (100 atoms): 122 to 673 s each on 16 vCPUs (AMD EPYC, Intel Xeon).", "levels of the glass in our DFT code, once with HSE06 and twice with dielectric-dependent PBE0, 6 runs (100 atoms): 209 to 408 s each on 16 vCPUs (AMD EPYC, Intel Xeon).", "melt and quench of the insulator on the channel with PET-MAD, 10 runs (275 atoms): 703 to 1,773 s each on 16 vCPUs (AMD EPYC, Intel Xeon).", "r²SCAN relaxation of the stack in our DFT code, 10 runs (371 atoms): 225 to 680 s each on 16 vCPUs (AMD EPYC, Intel Xeon)."]}